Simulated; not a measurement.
{"formula": "Pd3InSb2", "space_group": "Cmcm", "property": "relaxed structure and formation energy", "method": {"name": "r²SCAN", "program": "dft", "known_error": "On compounds other than oxides and halides in our tests, it missed measured formation enthalpies by 0.06 eV per atom and volumes by 1.6% on average. Its competing phases and elements may have used any of our builds. Put on one zero, their energies agreed within 0.13 meV per atom in nine of ten, but about one magnetic run in fifty ended in another state."}, "notes": ["A learned potential took the relaxation's first steps, and DFT finished it. No distortion of lower symmetry was looked for, except any that an order of spins or orbitals brings, so the crystal may be unstable against one.", "The values with spin–orbit coupling rest on a further run, with no atom moved. All the others leave it out.", "The hull is built from a list of measured and predicted phases of these elements, in the same method. Most of those were relaxed by a learned potential and then loosely by DFT, which in a few left the potential's cell as it was.", "In our tests the cohesive energies of 22 transition metals missed by 0.4 eV per atom on average, and a compound carries its elements' errors in proportion.", "The states at the Fermi level are averaged over about 0.1 eV.", "A label such as Pd1 counts that element's sites, in the structure's order.", "The formation energy is relative to fcc Pd (ferromagnetic in r²SCAN, unlike the real metal; the moments lower that metal by about 10 meV per Pd atom), tetragonal In and rhombohedral Sb.", "Our list of phases has no other structure of this formula, so none was compared."], "structure": {"cell": {"a": 12.297, "b": 6.941, "c": 5.711}, "sites": [["Pd", "4a", 0, 0, 0], ["Pd", "8e", 0.327, 0, 0], ["In", "4c", 0, 0.3487, 0.25], ["Sb", "8g", 0.1614, 0.8307, 0.25]], "relaxed_in": "r²SCAN", "before_relaxation": {"source": "a calculated one from the Alexandria database", "space_group": "Cmcm", "cell": {"a": 12.385, "b": 7.011, "c": 5.753}, "sites": [["Pd", "4a", 0, 0, 0], ["Pd", "8e", 0.3263, 0, 0], ["In", "4c", 0, 0.3471, 0.25], ["Sb", "8g", 0.1619, 0.8305, 0.25]]}}, "values": {"formation_energy_eV_per_atom": -0.491, "energy_above_hull_meV_per_atom": 0, "cohesive_energy_eV_per_atom": 3.79, "band_gap_eV": 0.0, "states_at_fermi_level_per_eV_per_atom": 0.39, "unenhanced_sommerfeld_coefficient_mJ_per_K2_per_mol_of_atoms": 0.92, "density_g_per_cm3": 9.23, "volume_Å3_per_atom": 20.31, "magnetic_order": "none", "formation_energy_with_spin_orbit_eV_per_atom": -0.485, "band_gap_with_spin_orbit_eV": 0.0, "states_at_fermi_level_with_spin_orbit_per_eV_per_atom": 0.39, "dimensions_of_bonding": 3, "is_polar": false, "nearest_neighbours_Å": {"Pd–Sb": 2.71, "Pd–In": 2.77}, "neighbours": {"Pd1": "4 Sb at 2.71 Å, 2 In at 2.81 Å and 2 Pd at 2.86 Å", "Pd2": "4 Sb (2 at 2.71 and 2 at 2.75 Å), 2 In at 2.77 Å and 2 Pd at 2.86 Å", "In": "6 Pd (4 at 2.77 and 2 at 2.81 Å)", "Sb": "6 Pd (4 at 2.71 and 2 at 2.75 Å) [distorted trigonal prism]"}, "shortest_distances_of_other_pairs_Å": {"In–In": 3.54, "In–Sb": 3.69, "Sb–Sb": 3.7}, "lowest_mixture_of_other_formulas": [{"formula": "Pd2InSb", "space_group": "P2_1/c", "share_of_atoms": 0.667, "formation_energy_eV_per_atom": -0.506, "structure_is_from": "Alexandria"}, {"formula": "PdSb", "space_group": "P6_3/mmc", "share_of_atoms": 0.333, "formation_energy_eV_per_atom": -0.429, "structure_is_from": "the Materials Project"}], "energy_above_that_mixture_meV_per_atom": -11}, "notes_on_the_results": {"notes": ["The relaxed crystal is itself among the listed phases, one from Alexandria.", "No lower state came from starting with parallel spins."]}, "run_times": {"relaxation_and_ground_state": ["The learned potential PET-MAD, first guess at the structure, which DFT may not use (12 atoms): 14 s on 4 vCPUs (Intel Xeon).", "r²SCAN single point, 5 runs (12 atoms): from 17 s (120 k-points, light settings) to 43 s (120 k-points, spin-polarised, light settings) on 4 vCPUs (Intel Xeon), summing to 2.4 min.", "r²SCAN relaxation (12 atoms, 160 k-points, 6 steps): 18 s on 4 vCPUs (AMD EPYC 9R45).", "r²SCAN single point with band energies (12 atoms, 192 k-points, bands at 166 k-points): 57 s on 4 vCPUs (Intel Xeon Platinum 8488C).", "r²SCAN single point with density of states (12 atoms, 90 k-points, 720-point k-mesh for the density of states): 29 s on 4 vCPUs (Intel Xeon 6975P-C).", "r²SCAN+SOC single point with density of states (12 atoms, 90 k-points, 720-point k-mesh for the density of states): 5 s on one H100 GPU.", "Together these used 17 vCPU-minutes and 5 s of an H100."]}}